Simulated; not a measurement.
{"material": "amorphous Si₇₆B₂₄ oxynitride with 30% N", "nominal_atomic_percent": {"B": 9.11, "N": 18.61, "O": 43.43, "Si": 28.84}, "how_its_cells_were_made": "The learned potential PET-MAD-S 1.6 cooled 6 melts of about 101 atoms (starting temperature 4300 to 4500 K) at 120 K/ps, with its pressure corrected to DFT's, to 45% of their starting temperature, and then to 300 K in a few ps. VASP, in r²SCAN+rVV10 without spin, then relaxed each glass's atoms and volume at 0 K. Springs kept the hot anions from pairing. So fast a quench leaves more disorder than a real glass has, and the composition may really crystallise or unmix.", "caution": "Some of these results are doubtful; see the notes after them.", "cell": "Number 2 of 6. One cell's values scatter about the glass's.", "atoms_in_the_cell": {"B": 9, "N": 19, "O": 45, "Si": 30}, "structure": {"method": "A learned potential's quench, last relaxed in r²SCAN+rVV10 by our DFT code.", "cubic_cell_side_angstrom": 11.033, "positions_angstrom": {"B": [[1.42, 2.52, 10.65], [0.38, 10.42, 7.92], [8.98, 5.0, 9.77], [4.99, 3.19, 7.74], [3.47, 3.03, 9.79], [1.87, 8.74, 8.93], [7.98, 5.99, 6.28], [9.46, 3.13, 6.52], [9.32, 9.53, 7.29]], "N": [[3.71, 6.0, 0.96], [1.03, 7.85, 9.77], [2.67, 3.3, 10.89], [5.88, 4.33, 7.93], [7.04, 5.12, 5.53], [9.97, 10.63, 8.02], [2.33, 5.98, 3.52], [10.66, 3.22, 5.97], [9.98, 5.95, 9.4], [7.68, 5.79, 9.87], [5.07, 6.72, 9.37], [5.08, 6.61, 3.85], [9.64, 8.14, 7.76], [5.47, 2.57, 6.45], [1.22, 10.06, 9.02], [4.05, 2.78, 8.68], [8.6, 5.16, 1.42], [8.25, 3.09, 7.05], [7.52, 6.47, 7.58]], "O": [[6.22, 4.11, 0.46], [0.34, 3.06, 10.01], [0.62, 6.35, 7.48], [9.24, 3.84, 3.59], [5.53, 10.66, 2.07], [10.62, 10.08, 4.23], [9.31, 6.23, 5.92], [1.85, 5.45, 9.77], [6.29, 6.66, 0.88], [0.75, 3.74, 3.51], [0.96, 0.53, 2.5], [7.36, 9.37, 0.97], [6.5, 0.05, 5.42], [9.23, 7.96, 1.97], [9.98, 2.77, 1.15], [10.13, 1.57, 3.84], [5.52, 9.1, 8.31], [7.75, 10.09, 9.21], [9.5, 10.66, 2.01], [8.9, 3.69, 9.98], [9.3, 1.15, 10.19], [4.76, 8.56, 0.49], [4.57, 7.3, 6.6], [2.99, 8.37, 8.31], [1.14, 5.04, 1.25], [4.41, 9.13, 4.52], [8.62, 9.75, 6.17], [7.81, 6.48, 3.49], [6.61, 8.32, 5.45], [3.26, 0.33, 1.23], [5.62, 10.72, 10.46], [9.9, 9.62, 10.53], [7.81, 9.63, 3.6], [7.58, 2.57, 1.99], [1.23, 9.72, 0.71], [6.01, 4.36, 3.06], [4.92, 2.24, 1.94], [10.61, 6.1, 3.06], [1.23, 1.22, 11.01], [0.86, 10.32, 6.66], [3.87, 0.65, 3.78], [6.0, 0.57, 7.99], [2.12, 9.9, 4.59], [0.28, 8.02, 5.53], [4.05, 0.1, 6.25]], "Si": [[6.18, 10.4, 8.99], [5.81, 9.79, 0.75], [8.48, 9.4, 2.15], [8.89, 3.55, 2.06], [0.64, 6.32, 9.13], [4.89, 6.98, 0.09], [4.51, 7.86, 8.14], [1.68, 0.18, 1.13], [9.12, 6.43, 2.54], [9.21, 10.72, 9.52], [0.44, 9.31, 10.4], [4.39, 0.75, 2.28], [6.53, 5.6, 3.99], [10.53, 3.09, 4.34], [0.97, 5.24, 2.89], [6.13, 3.27, 1.87], [0.7, 9.57, 5.25], [9.92, 2.58, 10.57], [2.37, 5.02, 0.23], [5.1, 7.81, 5.13], [7.22, 5.42, 0.48], [5.5, 0.86, 6.47], [10.52, 7.13, 6.6], [7.37, 9.73, 5.14], [3.59, 10.48, 4.84], [10.54, 0.22, 3.13], [3.74, 6.19, 2.8], [6.81, 3.71, 6.58], [8.77, 6.96, 8.64], [6.35, 5.73, 8.65]]}}, "density": {"method": "The volume that VASP's r²SCAN+rVV10 gave after the learned potential's quench.", "known_error": "It was 4% from the measured density (root mean square) in 45 oxide glasses and dense films.", "g_per_cm3": 2.38}, "thermal_conductivity": {"method": "Calculated by the harmonic theory of Allen and Feldman, in r²SCAN+rVV10 without spin, by our plane-wave PAW DFT code. That relaxed the cell's atoms again at its volume, to 0.003 eV/Å, and found its force constants by perturbation theory, at 500 eV and Γ. They were interpolated to 4×4×4 wavevectors, with the long-ranged forces of the Born charges. A mode's diffusivity sums its couplings to the others by the heat flux, and we gave that sum's delta function a Gaussian's standard deviation of 1.6 meV, which is four spacings of the lower half of the modes. The modes have Bose–Einstein statistics, and the structure is frozen at every temperature. Anharmonicity, the long free paths of sound waves, any electrons' heat and a film's interfaces are left out.", "known_error": "It usually reads low, and it failed its check on films. For about 55 bulk oxide glasses at room temperature, it gave a median 0.8 of the measured value, and 0.65 to 1.1 for eight in ten. About a quarter of those were measured as diffusivities, which we multiplied by our own heat capacities. For 19 oxide and nitride films the median was 0.8 too, but that range was 0.5 to 1.6, and it predicted the changes between one laboratory's films no better than assuming none. In–Zn and In–Ga–Zn oxides read 0.45 to 0.75, and no oxide of Hf or Zr could be checked. Other temperatures are nearly unchecked, and the cold values can be much lower still, as Si₃N₄'s was at 100 K.", "at_300_k_w_per_m_k": 0.955, "along_x_y_and_z_at_300_k_w_per_m_k": [1.03, 0.921, 0.917], "by_temperature_w_per_m_k": {"100 K": 0.425, "150 K": 0.622, "200 K": 0.765, "250 K": 0.873, "300 K": 0.955, "400 K": 1.07, "500 K": 1.14, "600 K": 1.19}}, "dielectric_response": {"method": "Perturbation theory in r²SCAN+rVV10 by our DFT code, on a shifted 2×2×2 mesh, with the ions' part from the harmonic modes at Γ. One soft mode can dominate that part in a cell.", "known_error": "These weren't themselves checked against measurements. In 356 oxide cells both constants were a median 2% above those of a method in VASP, whose static constant erred by about 25% against measured oxides. That one was 1.6 to 1.8 times too high for five of nine films with much La or Zr, and only 0.4 to 0.6 of the four highest measured constants, those of Nb₂O₅, SrTa₂O₆, LaLuO₃ and a bismuth borate.", "electronic_dielectric_constant": 2.65, "static_dielectric_constant": 4.83, "mean_born_charges_e": {"B": 1.95, "N": -1.95, "O": -1.72, "Si": 3.23}}, "notes_on_the_results": {"caution": ["In this cell, as last relaxed in r²SCAN+rVV10 by our DFT code, boron has only two neighbours within 2 Å at 2 of 9 sites. The learned potential's fast quench often leaves such atoms, which a real glass needn't have. In r²SCAN+rVV10, cells with them typically have a harmonic mode at 1,800 to 2,100 cm⁻¹, which cells without them lack."]}, "run_times": ["r²SCAN+rVV10 relaxation, perturbation theory with a field and Allen–Feldman sums in our DFT code (103 atoms): 458 s on 16 vCPUs (AMD EPYC)."]}